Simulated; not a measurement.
{"formula": "URuB4", "space_group": "Cmmm", "property": "electric field gradients and quadrupole couplings", "method": {"name": "r²SCAN", "program": "dft", "known_error": "In our tests on 74 crystals, none a known magnet or with a U, 83 quadrupole couplings lay typically 10% from the measured ones, but small ones can be far off, and in four salts with nearly degenerate d orbitals Fe's Mössbauer splittings were mostly 1.6 to 3 times too large."}, "notes": ["The gradients are for atoms at rest. Vzz is the tensor's principal value of largest size. A coupling is the size of eQVzz/h, for the isotope's tabulated quadrupole moment Q (Stone, IAEA, INDC(NDS)-0833, 2021). A site's number counts its element's sites in the structure's order.", "Spin–orbit coupling is left out, which can move the gradients at and beside U. In our tests it moved some heavy elements' by next to nothing, and Bi's in Bi₂Se₃ by over half.", "The remaining notes are on the crystal's structure and ground state.", "A partly filled 5f shell has several states in r²SCAN, and a calculation can end in one that is up to 0.1 eV per atom above the lowest, with another gap and another ranking of the magnetic orders. In our tests, r²SCAN's volumes for metals with moments on uranium ran from 4% too small to 7% too large.", "DFT can miss strong correlation in the 5f bands of uranium, so the real states at the Fermi level may be quite different.", "r²SCAN can give a metal moments that are too large, or that the real one lacks, and can choose the wrong order."], "caution": "Some of these results are doubtful; see the notes after them.", "structure": {"cell": {"a": 7.338, "b": 9.428, "c": 3.54}, "sites": [["U", "4i", 0, 0.2004, 0], ["Ru", "4g", 0.3125, 0, 0], ["B", "4h", 0.1223, 0, 0.5], ["B", "4j", 0, 0.4081, 0.5], ["B", "8q", 0.2234, 0.3416, 0.5]], "relaxed_in": "r²SCAN", "starting_structure": "a calculated one from the Materials Project"}, "values": {"sites": {"U": {"Vzz_1e21_V_per_m2": null}, "Ru": {"Vzz_1e21_V_per_m2": 2.18, "asymmetry": 0.62, "isotope": "101Ru", "quadrupole_coupling_size_MHz": 24.3, "highest_NQR_line_MHz": 6.83}, "B1": {"Vzz_1e21_V_per_m2": -0.18, "asymmetry": 0.27, "Vzz_axis": "towards a neighbouring B", "isotope": "11B", "quadrupole_coupling_size_MHz": 0.176, "highest_NQR_line_MHz": 0.089}, "B2": {"Vzz_1e21_V_per_m2": 0.84, "asymmetry": 0.66, "Vzz_axis": "along c", "isotope": "11B", "quadrupole_coupling_size_MHz": 0.823, "highest_NQR_line_MHz": 0.441}, "B3": {"Vzz_1e21_V_per_m2": -0.44, "asymmetry": 0.13, "isotope": "11B", "quadrupole_coupling_size_MHz": 0.429, "highest_NQR_line_MHz": 0.215}}}, "ground_state": {"method": "r²SCAN", "program": "dft", "energy_above_hull_meV_per_atom": 0, "magnetic_order": "antiferromagnetic"}, "notes_on_the_results": {"notes": ["In 10²¹ V/m², Vzz comes out as −3.79 (asymmetry 0.70) at U. That isn't given as a value, since the f shell may be partly filled, and this calculation can't be relied on for which of its orbitals are filled.", "By Löwdin's projections, B1's p orbital along the axis of Vzz holds 0.81 electrons, and the two across it 0.82 each on average; B2's p orbital along the axis of Vzz holds 0.82 electrons, and the two across it 0.85 each on average; B3's p orbital along the axis of Vzz holds 0.84 electrons, and the two across it 0.82 each on average. These counts move charge from anions to cations, so they compare only between sites with like neighbours, and to about 0.03 electron. In our tests an imbalance of under 0.2 electron followed the gradient poorly.", "At Ru, a coarser mesh of k-points may change the gradient by up to a quarter, or by 0.04 × 10²¹ V/m² where it is small.", "The gradients are those of the magnetic state, whose order, uneven filling of the orbitals or slight distortion can give a site a gradient or an asymmetry that the structure's symmetry forbids. Where it makes a site's atoms differ, the largest is given. Vzz runs from −0.44 to −0.41 at B3. An NQR line leaves out the hyperfine field of that order, which would split it.", "The remaining notes are on the crystal's structure and ground state.", "The ground state's moments on uranium are the spins alone, without the orbital moments that spin–orbit coupling brings. The real moments on uranium, and their order, may be quite different, and in many such metals they vanish."]}, "run_times": {"this_property": ["r²SCAN single point with electric field gradients, 2 runs (24 atoms, spin-polarised): 68 s (378 k-points) and 2.2 min (792 k-points) on 16 vCPUs (AMD EPYC).", "r²SCAN single point (24 atoms, 432 k-points, spin-polarised): 2.4 min on 16 vCPUs (AMD EPYC).", "Together these used 92 vCPU-minutes."]}}